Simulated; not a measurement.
{"conductor": "Mo (bcc)", "boundary": "Σ5 (310)[001] symmetric tilt boundary", "disorientation_deg": 36.9, "guest": "F", "series": ["The resistance that guests add to the Σ5 (310)[001] symmetric tilt boundary of Mo (bcc)", "The resistance that F adds to conductors' grain boundaries"], "method": "Landauer transmission at zero bias between two semi-infinite perfect crystals, from plane-wave PAW DFT in our DFT code, in r²SCAN, PBEsol and LAK (the meta-GGA of Lebeda, Aschebrock and Kümmel), all on one structure. The junction's potential comes from a slab of 50 atoms, with about 15 Å or more of each crystal, k-points that span 38 Å or more, a Gaussian smearing of 0.1 eV and no search for lower electronic states. The program then solved that slab again with Fermi–Dirac occupations at 300 K, on k-points that it chose for an error of 1% in the resistance (612 inequivalent ones in r²SCAN, where the table of runs counts the first run's). Each crystal's potential comes from a bulk run of its own. The plane waves fade out smoothly around 570 eV in r²SCAN, 510 eV in PBEsol and 570 eV in LAK. The conductance per area, G, is averaged over the electrons' energies at 300 K, with the atoms at rest, and is summed over 1,813 inequivalent k-points in r²SCAN, which the program refined. With G₁ and G₂ the perfect crystals' ballistic conductances, the specific resistance is 1/G − (1/G₁ + 1/G₂)/2, a formula that takes the arriving electrons' directions to be randomised. 1 fΩ m² is 10⁻¹⁵ Ω m². Those sizes and methods are of the cell with 6.37 guests per nm². The clean boundary has the same cutoffs, in its own repeat.", "structure_found_by": "The clean boundary is flat, ordered and at 0 K. 1,734 trials on interatomic potentials, ranked by the learned potential PET-MAD, proposed its forms. r²SCAN relaxed the best in a periodic bicrystal, whose boundaries are about 13 Å apart, and this is the lowest that ended soundly, or the simplest that ties with it. It was then set between two perfect crystals at r²SCAN's lattice, which were held at the offset of that bicrystal's grains, and r²SCAN relaxed the 19 Å between them again, in a slab with about 7 Å or more of each. At 1.27 guests per nm², a learned potential proposed the guest's sites, r²SCAN relaxed 11 of them, and the lowest sound one was taken. Each denser cell starts from that site in a smaller repeat, with no new search, so it needn't be the lowest form at its coverage, and whether it would form wasn't calculated. Every cell was relaxed as a bicrystal with guests at one of its two boundaries, whose grains could part and slide, and then between perfect crystals as the clean one was. The guests are an ordered array, and not a random one. The dilute guest had no moment over 0.1 μB, so no cell has spin.", "tests": "On 15 ordered grain boundaries in 11 conductors, 25 Å of each crystal in the slab changed the resistance by at most 0.5%. Relaxing a region about 10 Å thicker around each of those boundaries changed its resistance by at most 2%. As a second code, SIESTA with TBtrans repeated 200 of our smaller ordered boundaries in PBEsol, on the same structures and by the same formula. Of those, 95 had a guest, and 183 were drawn at random. It gave no result on 2 more. Our DFT code's whole resistance differed from SIESTA's by a median 1.3%, and by at most 20%. In seven null tests, in which the guest was the host's own atom in a shaken supercell, the resistance came within 1.5% of the clean boundary's, and our margin for a real change is twice that. Without the refined run, what the guests add in the main method moved by a median 0.2% of the clean boundary's resistance, and by at most 3%, in 51 cells of 19 cases. A null test at copper's coherent twin was then 3.6% off, so without that run the margin is 7% at a boundary that reflects under a tenth.", "lab_check": "We found no usable measurement of what a known amount of an impurity adds to a boundary's resistance. On elemental metals' clean boundaries this method missed its lab check, as in earlier studies, since real polycrystals resisted up to several times as much.", "the_dilute_site": {"about": "In r²SCAN, PBEsol and RPBE, on r²SCAN's structures, scaled to each method's lattice, at a fixed length and at 0 K. A negative energy favours the boundary over the guest's lowest site in the bulk. In 20 tests, twice the area moved such an energy by about 0.04 eV on average (3 to 6% of the mean size), and by 0.2 eV at most. The lab check above isn't of these energies.", "sort": "an added atom", "distance_from_the_boundary's_plane_A": 0.0, "segregation_energy_eV": {"r²SCAN": -2.37, "PBEsol": -2.3, "RPBE": -2.11}}, "by_coverage": [{"guests_per_nm2": 1.27, "guests'_spacing_along_their_rows_and_between_those_A": [9.3, 8.4], "doubts": ["Some of these results are doubtful; see the notes after them."], "results": {"r²SCAN": {"specific_resistance_fOhm_m2": 0.799, "conductance_per_fOhm_m2": 0.6196, "perfect_crystal's_ballistic_conductance_per_fOhm_m2": 1.23, "percent_of_channels_reflected": 49.5, "program's_estimate_of_the_k_sum's_error_in_the_conductance_percent": 0.8}, "PBEsol": {"specific_resistance_fOhm_m2": 0.766, "conductance_per_fOhm_m2": 0.6426, "perfect_crystal's_ballistic_conductance_per_fOhm_m2": 1.27, "percent_of_channels_reflected": 49.2, "program's_estimate_of_the_k_sum's_error_in_the_conductance_percent": 0.8}, "LAK": {"specific_resistance_fOhm_m2": 0.84, "conductance_per_fOhm_m2": 0.5934, "perfect_crystal's_ballistic_conductance_per_fOhm_m2": 1.18, "percent_of_channels_reflected": 49.8, "program's_estimate_of_the_k_sum's_error_in_the_conductance_percent": 0.7}}, "clean_boundary's_specific_resistance_fOhm_m2": {"r²SCAN": 0.666, "PBEsol": 0.636, "LAK": 0.703}, "added_resistance_fOhm_m2": {"r²SCAN": 0.133, "PBEsol": 0.13, "LAK": 0.137}, "added_as_percent_of_the_clean": {"r²SCAN": 20, "PBEsol": 20, "LAK": 19}, "agreement": "All 3 methods with a value have it raise the resistance, by 19% to 20%.", "in_r²SCAN": {"guest's_neighbours_within_1.25_times_its_shortest_bonds_A": {"Mo": [2.15, 2.15, 2.25, 2.25, 2.66, 2.66]}, "widening_over_the_clean_boundary_A": 0.07, "grains'_slide_from_the_start_A": 0.03, "largest_change_in_a_distance_under_3.5_A_from_the_start_A": 0.02, "guest's_Bader_charge_e": -0.82}, "notes_on_the_results": {"doubts": ["In PBEsol and LAK this cell or the clean one lacks the second, refined self-consistent run, so their difference is less sure."]}}, {"guests_per_nm2": 3.19, "guests'_spacing_along_their_rows_and_between_those_A": [5.2, 6.0], "results": {"r²SCAN": {"specific_resistance_fOhm_m2": 1.01, "conductance_per_fOhm_m2": 0.549, "perfect_crystal's_ballistic_conductance_per_fOhm_m2": 1.23, "percent_of_channels_reflected": 55.3, "program's_estimate_of_the_k_sum's_error_in_the_conductance_percent": 0.8}, "PBEsol": {"specific_resistance_fOhm_m2": 0.942, "conductance_per_fOhm_m2": 0.5776, "perfect_crystal's_ballistic_conductance_per_fOhm_m2": 1.27, "percent_of_channels_reflected": 54.4, "program's_estimate_of_the_k_sum's_error_in_the_conductance_percent": 0.8}, "LAK": {"specific_resistance_fOhm_m2": 1.09, "conductance_per_fOhm_m2": 0.5172, "perfect_crystal's_ballistic_conductance_per_fOhm_m2": 1.18, "percent_of_channels_reflected": 56.3, "program's_estimate_of_the_k_sum's_error_in_the_conductance_percent": 0.8}}, "clean_boundary's_specific_resistance_fOhm_m2": {"r²SCAN": 0.666, "PBEsol": 0.636, "LAK": 0.703}, "added_resistance_fOhm_m2": {"r²SCAN": 0.341, "PBEsol": 0.305, "LAK": 0.386}, "added_as_percent_of_the_clean": {"r²SCAN": 51, "PBEsol": 48, "LAK": 55}, "agreement": "All 3 methods with a value have it raise the resistance, by 48% to 55%.", "in_r²SCAN": {"guest's_neighbours_within_1.25_times_its_shortest_bonds_A": {"Mo": [2.15, 2.19, 2.25, 2.33, 2.42, 2.64]}, "widening_over_the_clean_boundary_A": 0.16, "grains'_slide_from_the_start_A": 0.07, "largest_change_in_a_distance_under_3.5_A_from_the_start_A": 0.42, "guest's_Bader_charge_e": -0.83}}, {"guests_per_nm2": 6.37, "guests'_spacing_along_their_rows_and_between_those_A": [3.2, 5.0], "doubts": ["Some of these results are doubtful; see the notes after them."], "results": {"r²SCAN": {"specific_resistance_fOhm_m2": 1.47, "conductance_per_fOhm_m2": 0.438, "perfect_crystal's_ballistic_conductance_per_fOhm_m2": 1.23, "percent_of_channels_reflected": 64.3, "program's_estimate_of_the_k_sum's_error_in_the_conductance_percent": 0.7}, "PBEsol": {"specific_resistance_fOhm_m2": 1.34, "conductance_per_fOhm_m2": 0.4701, "perfect_crystal's_ballistic_conductance_per_fOhm_m2": 1.27, "percent_of_channels_reflected": 62.8, "program's_estimate_of_the_k_sum's_error_in_the_conductance_percent": 0.7}, "LAK": {"specific_resistance_fOhm_m2": 1.6, "conductance_per_fOhm_m2": 0.4086, "perfect_crystal's_ballistic_conductance_per_fOhm_m2": 1.19, "percent_of_channels_reflected": 65.5, "program's_estimate_of_the_k_sum's_error_in_the_conductance_percent": 0.7}}, "clean_boundary's_specific_resistance_fOhm_m2": {"r²SCAN": 0.666, "PBEsol": 0.636, "LAK": 0.703}, "added_resistance_fOhm_m2": {"r²SCAN": 0.803, "PBEsol": 0.7, "LAK": 0.901}, "added_as_percent_of_the_clean": {"r²SCAN": 120, "PBEsol": 110, "LAK": 128}, "agreement": "All 3 methods with a value have it raise the resistance, by 110% to 128%.", "in_r²SCAN": {"guest's_neighbours_within_1.25_times_its_shortest_bonds_A": {"Mo": [2.24, 2.24, 2.32, 2.32]}, "widening_over_the_clean_boundary_A": 0.4, "grains'_slide_from_the_start_A": 0.65, "largest_change_in_a_distance_under_3.5_A_from_the_start_A": 0.92, "guest's_Bader_charge_e": -0.83}, "notes_on_the_results": {"doubts": ["From its start at the searched site the grains slid by 0.7 Å, and neighbours' distances changed by up to 0.9 Å. So the boundary has changed its form, and the added resistance includes that."]}}], "the_boundary": {"about": "In r²SCAN, for the clean boundary in the periodic bicrystal. A bond joins atoms within 3.8 Å. An atom is disturbed if its neighbours lie, as a root mean square, over a tenth of the shortest bond from their places in either grain.", "lattice_constants_A": [3.151, 3.151, 3.151], "energy_J_m2": 1.835, "excess_volume_A3_per_A2": 0.24, "repeat's_area_A2": 15.7, "the_boundary's_plane_is": "no mirror or glide plane", "disturbed_atoms_per_nm2": 31.9, "net_bonds_missing_per_nm2": 12.7, "shortest_distances_A": {"bicrystal": {"Mo–Mo": 2.53}, "bulk": {"Mo–Mo": 2.73}}}, "structure_at_6.37_guests_per_nm2": {"guest's_place_among_the_atoms_between_counted_from_0": 10, "repeat_in_the_plane_A": [[3.1508, 0.0, 0.0], [1.5754, 4.9818, 0.0]], "lower_crystal": {"fills_the_heights_below_A": 3.61, "vectors_A": [[3.1508, 0.0, 0.0], [-1.5754, 4.9818, 0.0], [-1.5754, 1.9927, 0.9964]], "atoms_A": [["Mo", 2.821, 1.51, 6.101]]}, "atoms_between_A": [["Mo", 1.246, 2.507, 4.105], ["Mo", 2.821, 4.497, 5.108], ["Mo", 2.821, 1.515, 6.102], ["Mo", 1.246, 3.519, 7.102], ["Mo", 1.246, 0.521, 8.088], ["Mo", 2.821, 2.488, 9.079], ["Mo", 4.397, 4.523, 10.107], ["Mo", 1.246, 1.487, 11.089], ["Mo", 2.821, 3.546, 11.932], ["Mo", 2.823, 0.078, 13.403], ["F", 1.247, 1.668, 13.401], ["Mo", 2.824, 3.547, 14.875], ["Mo", 1.248, 1.488, 15.718], ["Mo", 4.399, 4.524, 16.7], ["Mo", 2.823, 2.489, 17.728], ["Mo", 1.248, 0.522, 18.719], ["Mo", 1.248, 3.52, 19.706], ["Mo", 2.823, 1.516, 20.705], ["Mo", 2.823, 4.498, 21.7], ["Mo", 1.248, 2.508, 22.703]], "upper_crystal": {"fills_the_heights_above_A": 23.197, "vectors_A": [[-3.1508, 0.0, 0.0], [1.5754, -4.9818, 0.0], [1.5754, -1.9927, 0.9964]], "atoms_A": [["Mo", 1.248, 3.504, 19.71]]}}, "run_times": ["r²SCAN relaxation between two leads, in our DFT code, 2 runs (33 to 34 atoms): 31 to 121 s each on 16 vCPUs (AMD EPYC).", "r²SCAN relaxation of a bicrystal and its third vector, in our DFT code, 2 runs (130 to 131 atoms): 15 to 17 s each on one H200.", "r²SCAN relaxation between two leads, in our DFT code, 2 runs (67 to 166 atoms): 15 to 27 s each on one H200.", "r²SCAN transmission in our DFT code, 4 runs (49 to 246 atoms): 149 to 6,952 s each on one H200.", "transmission in our DFT code, with no result as it passed its time limit, 2 runs: 7,204 s each on one H200.", "PBEsol transmission in our DFT code, in which at least one calculation stopped for want of memory (246 atoms): 788 s on 32 vCPUs (AMD EPYC).", "PBEsol transmission in our DFT code, 4 runs (49 to 246 atoms): 148 to 455 s each on one H200.", "LAK transmission in our DFT code, in which at least one calculation stopped for want of memory (246 atoms): 920 s on 32 vCPUs (AMD EPYC).", "LAK transmission in our DFT code, 4 runs (49 to 246 atoms): 175 to 1,203 s each on one H200.", "r²SCAN relaxation of a bicrystal and its third vector, in our DFT code, 4 runs (26 to 53 atoms): 26 to 174 s each on 16 vCPUs (AMD EPYC)."]}